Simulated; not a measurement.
{"formula": "AgAlSiSe4", "space_group": "I-4", "property": "point defect", "of": {"defect": "Si vacancy"}, "method": {"name": "r²SCAN+rVV10 supercell at one k-point, searched from several starting structures in PBEsol, corrected for its size, and set against HSE06's band edges", "program": "VASP 6.6.1, with our DFT code for the band edges and the permittivity, and pydefect 0.10.1 for the correction", "known_error": "This sort of defect wasn't checked systematically, but donors' levels deeper than 0.1 eV were 0.4 eV from measured ones on average, and anion vacancies' 0.6 eV, and localised holes were up to 0.8 eV too deep; formation energies were 0.5 eV off for Schottky and Frenkel pairs, nearly all in halides, and a like calculation of neutral oxygen vacancies was 0.8 eV off."}, "notes": ["Charges from +4 to −4 were calculated, in a supercell of 56 atoms whose images lie 11.5 Å apart. There, at one mean-value k-point, away from Γ, VASP relaxed 50 defect structures with PBEsol, and then, with r²SCAN+rVV10, the best at each charge that the defect held. A relaxation stops, often at its first step in the second functional, once it is predicted to gain under 4 meV more in the first or 8 meV in the second, and that gain is counted. One that runs out of steps may have up to 50 meV left. The size correction (after Kumagai and Oba) uses a static permittivity of 8.5 to 8.7 by axis.", "At a charge of −2 or above, the vacancy's holes can bond the anions around it in many ways. So further starting structures brought those anions together, or moved one towards the empty site. The most promising new structures, if any, were also relaxed in r²SCAN+rVV10, and count where it finds them clearly lower. A still lower one isn't ruled out.", "The remaining notes are on the crystal's structure and ground state.", "r²SCAN+rVV10 puts Cu's and Ag's filled d levels too high, so such a compound's gap is typically 0.6 to 1.1 eV too narrow, and can close."], "caution": "Some of these results are doubtful; see the notes after them.", "values": {"host_band_gap_eV": 2.94, "stable_charges": [2, 1, 0, -1, -2, -3, -4], "further_charges_may_be_stable": true, "transition_levels": [{"charges": "+2/+1", "above_valence_band_eV": 0.74, "below_conduction_band_eV": 2.2}, {"charges": "+1/0", "above_valence_band_eV": 0.76, "below_conduction_band_eV": 2.18}, {"charges": "0/-1", "above_valence_band_eV": 1.22, "below_conduction_band_eV": 1.72}, {"charges": "-1/-2", "above_valence_band_eV": 1.74, "below_conduction_band_eV": 1.2}, {"charges": "-2/-3", "above_valence_band_eV": null, "below_conduction_band_eV": null}, {"charges": "-3/-4", "above_valence_band_eV": 2.69, "below_conduction_band_eV": 0.25, "kind": "hole localised at the defect"}], "formation_energy_with_fermi_level_at_valence_band_top_eV": {"+3": 1.78, "+2": 1.04, "+1": 1.78, "0": 2.54, "-1": 3.76, "-2": 5.5, "-3": 7.63, "-4": 10.32}, "formation_energy_with_fermi_level_in_mid_gap_eV": 2.29, "growth_for_these_energies": {"favours_the_defect": "most", "chemical_potentials_from_elements_at_0_K_eV": {"Si": -1.53}, "in_equilibrium_with": ["elemental Se", "solid AgAlSe₂ from the Materials Project"]}, "opposite_growth": {"chemical_potentials_from_elements_at_0_K_eV": {"Si": 0.0}, "in_equilibrium_with": ["elemental Si"], "adds_to_formation_energy_eV": 1.53}, "unpaired_electrons": {"+2": 0, "+1": 1, "0": 0, "-1": 1, "-2": 2, "-3": 1, "-4": 0}, "capture_of_a_carrier": {"charge_before": 0, "captures": "electron", "zero_phonon_line_eV": 1.72, "relaxation_energy_eV": 0.9, "mean_phonon_energy_meV": 17, "huang_rhys_factor": 52.4, "classical_barrier_to_nonradiative_capture_eV": 0.19, "emission_peak_if_radiative_eV": 0.82, "emission_width_at_300_K_eV": 0.52}}, "structure": {"cell": {"a": 5.766, "c": 10.184}, "sites": [["Ag", "2a", 0, 0, 0], ["Al", "2c", 0, 0.5, 0.25], ["Si", "2b", 0, 0, 0.5], ["Se", "8g", 0.2166, 0.2304, 0.6354]], "relaxed_in": "r²SCAN+rVV10", "starting_structure": "a guess, made by putting other elements into a structure that a learned potential had relaxed, and scaling its cell"}, "ground_state": {"method": "r²SCAN+rVV10", "program": "our DFT code", "energy_above_hull_meV_per_atom": 0, "magnetic_order": "none"}, "notes_on_the_results": {"notes": ["Aligned by the mean electrostatic potential, HSE06's valence-band top lies 0.40 eV below r²SCAN+rVV10's, and its conduction-band bottom 0.19 eV above r²SCAN+rVV10's, whose gap is 2.34 eV with the supercell's settings. Unless it is said below, a deep level stays put while those edges move, so its depth changes by that edge's shift.", "The level (−2/−3) isn't settled, since if the localised hole comes out too deep, it comes out too near the valence band. The crossing (−2/−4) doesn't depend on that, and lies 2.41 eV above the valence-band top. At the level (−3/−4) the hole is localised on a single Se (one with 1 Ag and 1 Al neighbours). Its energy is taken from the orbital that it empties, in the distorted cell with that orbital filled, since r²SCAN would spread it out, and moves with the valence-band top from r²SCAN to HSE06.", "At a charge of −4, its 4 nearest Se (at first 2.29 Å away) move about 0.05 Å inwards. At a charge of −2, with two unpaired electrons and 77% of the atoms' spin on four Se, its 4 nearest Se (at first 2.29 Å away) move by up to 0.3 Å inwards. At a charge of −1, with one unpaired electron and 73% of the atoms' spin on two Se, its 4 nearest Se (at first 2.29 Å away) move by up to 0.5 Å inwards, and two Se have formed a bond of 2.52 Å. At a charge of 0, its 4 nearest Se (at first 2.29 Å away) move by 0.1 to 0.3 Å inwards, and 4 atoms have between them formed 2 Se–Se bonds of 2.47 Å. At a charge of +1, with one unpaired electron and 66% of the atoms' spin on two Se, one Se atom nearby moves 2.3 Å, into the empty site, and then has 3 Se at 2.41 to 2.68 Å. At a charge of −3 the defect has the localised hole. 50% of its orbital is on one Se, with 17% on another Se nearby. The first Se's bond to Al, of 2.24 Å, lengthens by 0.09 Å, and its bond to Ag, of 2.53 Å, lengthens by 0.03 Å. Farther out, one Se at 3.69 Å moves most, by 0.28 Å inwards.", "At a charge of 0 the defect can capture an electron from the conduction-band bottom, which frees 1.72 eV. The atoms then move, by 10.6 amu^½ Å in mass-weighted distance, and give 0.90 eV to phonons, so the emission peaks at 0.82 eV. Of that relaxation, 0.06 eV is the correction for the cell's size, mostly for the ions' polarisation beyond it. The motion and its forces are only those within the cell. By the forces that set off that motion, the phonons' mean energy is 17 meV, and so the Huang–Rhys factor is 52. That makes the band 0.29 eV wide at half its height in the cold, and 0.52 eV at 300 K. The two states' parabolas cross 0.19 eV up, which is the classical barrier to capture without light. Any error in HSE06's gap passes into these energies. Stiff modes rule the phonons' mean energy, so the Huang–Rhys factor is a lower bound. In our tests in GaN, this method's emission peaks were 0.15 to 0.9 eV too low.", "With the Fermi level at the conduction-band bottom, Al on Si's site and a distant vacancy of Al together cost 3.0 eV less, so there this vacancy may turn into such a pair.", "These numbers aren't settled, and are only for information. Counted from the valence-band top, the runs put the level (−2/−3) at 2.13 eV.", "With the Fermi level at the valence-band top, the formation energy is 2.86 eV at a charge of +4. By these runs that charge is never stable, and in a larger cell the defect may not keep it.", "With the Fermi level less than 0.40 eV below the conduction-band bottom its energy is below zero, so it would form until it had pushed the Fermi level back.", "At a charge of +3, where it isn't stable, the last carriers may be the band's own, which only so small a cell holds near the defect. The size correction reaches 3.9 eV, so the energy at a charge of −4 is less sure. The charges +1 and −3 are stable by 0.28 eV at most, which is within this method's error, so they may not all be stable. Its structure at a charge of +2 isn't described here, and may differ by bonds that are broken or made. Each charge's spin was chosen at a k-point that splits degenerate levels, and in PBEsol unless another came close there, so a higher one may be the true one. At a charge of +1 it has in effect become Se on Si's site beside a vacancy of Se. No barrier to that change was calculated, so a plain vacancy may persist, with other levels. Only the nearest neighbours are listed, so longer bonds may be left out. HSE06 often makes so wide a gap too narrow, by a few tenths of an eV or, in the widest, by over 2 eV, so levels may lie further from one edge or both than is given, and one just inside the true gap may be missed. The edges' error also passes into the formation energies of charged states, and of those with a shallow or localised carrier."]}, "run_times": {"this_property": ["Our DFT code, r²SCAN single point, 2 runs (7 atoms): 13 s (245 k-points) and 14 s (4×4×4 k-mesh) on 4 vCPUs (AMD EPYC).", "Our DFT code, r²SCAN single point with band energies, 2 runs (7 atoms, 4×4×4 k-mesh): 12 s (bands at 19 k-points) and 20 s (bands at 63 k-points) on 4 vCPUs (AMD EPYC).", "Our DFT code, HSE06 single point with band energies (7 atoms, 4×4×4 k-mesh, bands at 4 k-points): 25 s on 16 vCPUs (AMD EPYC).", "Our DFT code, r²SCAN single point with band energies (7 atoms, 5×5×5 k-mesh, bands at 4 k-points): 6 s on 4 vCPUs (AMD EPYC).", "Our DFT code, r²SCAN DFPT Γ-point phonons, permittivity and Born charges with their ground state (7 atoms, 5×5×5 k-mesh, further k-points of its own for the field's response): 29 s on 16 vCPUs (Intel Xeon).", "pydefect, finite-size charge corrections, 63 runs: 1 to 6 s each on 4 vCPUs, summing to 3.2 min.", "Its runs, timed or not, include those on the perfect crystal, and any on an element, but not those behind its hull of competing phases."]}}